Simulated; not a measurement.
{"formula": "Sr3BiN", "space_group": "P6_3/mmc", "property": "refractive index and optical absorption", "method": {"name": "r²SCAN+rVV10 by independent particles, moved to HSE06's gap, without excitons, local fields, phonons or spin–orbit coupling", "program": "dft", "known_error": "In our tests on 54 crystals with direct gaps over 1.2 eV, it missed the refractive index measured below the gap by 3% on average, while Abbe numbers were about a quarter too high, and absorption near the edge was often only half the measured."}, "notes": ["If p, d or f levels of Bi form a band edge, spin–orbit coupling mixes them, which can shrink the spread between polarisations.", "The onsets share the error of HSE06's gap. In our tests on 56 compounds of Tl, Pb or Bi, HSE06 without spin–orbit coupling missed the measured gap by 0.5 eV on average, and was usually too wide.", "The remaining notes are on the crystal's structure and ground state.", "Without spin–orbit coupling, the gap in r²SCAN+rVV10 of a compound of Pb, Bi or Po can be far wider than the real one, as it is in PbTe and Bi₂Te₃.", "With spin–orbit coupling a gap in r²SCAN+rVV10 is usually too narrow, so it needn't be nearer the real one than the gap without."], "caution": "Some of these results are doubtful; see the notes after them.", "structure": {"cell": {"a": 7.279, "c": 6.34}, "sites": [["Sr", "6h", 0.8455, 0.691, 0.25], ["Bi", "2c", "1/3", "2/3", 0.25], ["N", "2a", 0, 0, 0]], "relaxed_in": "r²SCAN+rVV10", "starting_structure": "a calculated one from the Alexandria database"}, "values": {"refractive_index_at_long_wavelengths": 3.02, "electronic_permittivity": 9.15, "refractive_index_at_589_nm": 3.62, "refractive_index_at_589_nm_by_polarisation": {"across c": 3.71, "along c": 3.45}, "birefringence_at_long_wavelengths": 0.199, "birefringence_at_589_nm": 0.261, "abbe_number": null, "onset_of_direct_absorption_at_1_per_μm_eV": 1.11, "onset_above_band_gap_eV": 0.2, "onset_of_direct_absorption_at_10_per_μm_eV": 1.87, "direct_absorption_at_589_nm_per_μm": 13, "efficiency_of_an_ideal_solar_cell_0.5_μm_thick_by_direct_absorption_percent": 25.5}, "ground_state": {"method": "r²SCAN+rVV10", "program": "dft", "energy_above_hull_meV_per_atom": 19, "magnetic_order": "none"}, "notes_on_the_results": {"notes": ["Every transition is moved up by 0.14 eV, which makes the least direct gap 0.90 eV, as in HSE06. That is also its band gap.", "The transition across r²SCAN+rVV10's least direct gap, at Γ, is allowed: its Kane energy 2|p|²/m is 3.21 eV, as a mean over polarisations (0.00 across c and 9.6 along c).", "Some polarisation reaches 1 per μm at 0.94 eV, and at 1.34 eV all of them do, a spread of 0.40 eV. By axis, it is first reached at 1.34 eV across c and 0.94 eV along c.", "Up to 8 eV, the mean ε₂, smoothed by 0.1 eV, has a peak of 16 at 3.2 eV.", "Light of 589 nm lies above the direct gap, so the index there is the real part of a complex one, which we haven't tested and which can change fast with the wavelength. The mean index rises by 0.0957 from 656 to 486 nm, for an Abbe number of 27.5, which doesn't count, since the crystal absorbs at or near those wavelengths.", "Sunlight (AM1.5G) offers 52.1 mA/cm² above the band gap of 0.90 eV, of which a film 500 nm thick on a mirror, with no reflection at its front, absorbs 45.1. With only the radiative loss of a perfect absorber with that gap, a film's efficiency would be 25.5%.", "Spin–orbit coupling, which is left out, narrows the least direct gap by 0.29 eV, and may move the onsets by as much. A solar cell's efficiency could be far from this one.", "The remaining notes are on the crystal's structure and ground state.", "The crystal lies 19 meV per atom above another structure of this formula, one from the Materials Project in space group Pm-3m."]}, "run_times": {"this_property": ["HSE06 single point (10 atoms, 80 k-points): 16 s on 16 vCPUs (AMD EPYC).", "r²SCAN+rVV10 single point with independent-particle optics (10 atoms, 150 k-points, 132 bands, k·p interpolation between the k-points): 49 s on 4 vCPUs (AMD EPYC).", "r²SCAN+rVV10 single point with independent-particle optics (10 atoms, 150 k-points, 1 k-point for the optics, 47 empty bands): 25 s on 4 vCPUs (AMD EPYC).", "Together these used 9.2 vCPU-minutes."]}}